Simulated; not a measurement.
{"formula": "HfZrAgAu", "space_group": "P4mm", "property": "electric field gradients and quadrupole couplings", "method": {"name": "r²SCAN", "program": "dft", "known_error": "These runs use's own PAW data, which differ from the ground state's."}, "notes": ["The gradients are for atoms at rest. Vzz is the tensor's principal value of largest size. A coupling is the size of eQVzz/h, for the isotope's tabulated quadrupole moment Q (Stone, IAEA, INDC(NDS)-0833, 2021).", "Spin–orbit coupling is left out, which can move the gradients at and beside Hf and Au. In our tests it moved some heavy elements' by next to nothing, and Bi's in Bi₂Se₃ by over half."], "caution": "Some of these results are doubtful; see the notes after them.", "structure": {"cell": {"a": 3.481, "c": 6.474}, "sites": [["Hf", "1a", 0, 0, 0], ["Zr", "1b", 0.5, 0.5, 0.2927], ["Ag", "1a", 0, 0, 0.5352], ["Au", "1b", 0.5, 0.5, 0.7754]], "relaxed_in": "r²SCAN", "starting_structure": "a calculated one from the Alexandria database"}, "values": {"sites": {"Hf": {"Vzz_1e21_V_per_m2": 13.4, "asymmetry": 0.0, "isotope": "177Hf", "quadrupole_coupling_size_MHz": 1092, "highest_NQR_line_MHz": 234}, "Zr": {"Vzz_1e21_V_per_m2": 4.77, "asymmetry": 0.0, "isotope": "91Zr", "quadrupole_coupling_size_MHz": 20.3, "highest_NQR_line_MHz": 6.09}, "Ag": {"Vzz_1e21_V_per_m2": -3.9, "asymmetry": 0.0}, "Au": {"Vzz_1e21_V_per_m2": -19.0, "asymmetry": 0.0, "Vzz_axis": "along c (towards a neighbouring Zr)", "isotope": "197Au", "quadrupole_coupling_size_MHz": 251, "highest_NQR_line_MHz": 126}}}, "ground_state": {"method": "r²SCAN", "program": "dft", "energy_above_hull_meV_per_atom": 0, "magnetic_order": "none"}, "notes_on_the_results": {"notes": ["By Löwdin's projections in the DFT code, Au's d orbitals hold 9.57 electrons, and dxy + dx²−y² − (dxz + dyz)/2 − dz² is +0.02, with z along the axis of Vzz. These counts move charge from anions to cations, so they compare only between sites with like neighbours, and to about 0.03 electron. A positive imbalance makes Vzz more positive, but uneven p orbitals, which aren't counted, often outweigh it.", "The gradient at Au is less sure than the known error says. Those of linear gold(I) were 11 to 38% too small, and those of square-planar gold(III) up to 1.9 mm/s off, most of all where the measured one is near zero.", "At Hf, Zr and Ag, a coarser mesh of k-points may change the gradient by up to a quarter, or by 0.04 × 10²¹ V/m² where it is small."]}, "run_times": {"this_property": ["r²SCAN single point with electric field gradients (4 atoms, 12,288 k-points): 91 s on 4 vCPUs (Intel Xeon).", "r²SCAN single point with electric field gradients on a coarser k-mesh as a check (4 atoms, 5,054 k-points): 76 s on 4 vCPUs (Intel Xeon).", "r²SCAN single point (4 atoms, 2,700 k-points): 37 s on 4 vCPUs (AMD EPYC).", "Together these used 14 vCPU-minutes."]}}